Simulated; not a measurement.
{"formula": "Ba3CaFe2O9", "space_group": "P6_3/mmc", "property": "band gap", "method": {"name": "HSE06, without phonons or spin–orbit coupling", "program": "dft", "known_error": "In our tests on 44 magnetic insulators of 3d metals, HSE06 missed the measured gap, mostly an edge of absorption, by 0.7 eV on average, and was usually too wide."}, "notes": ["Excitations within a partly filled d shell can absorb light far below this gap.", "The remaining notes are on the crystal's structure and ground state.", "r²SCAN+U can choose the wrong magnetic order, or give one to a crystal that really has none."], "values": {"band_gap_eV": 2.73, "gap_type": "indirect", "valence_top_at": "Γ", "conduction_bottom_at": "M", "least_direct_gap_eV": 2.88, "least_direct_gap_at": "Γ", "sizes_of_the_largest_moments_within_atomic_spheres_μB": {"Fe": 2.56}}, "structure": {"cell": {"a": 5.798, "c": 14.208}, "sites": [["Ba", "2b", 0, 0, 0.25], ["Ba", "4f", "1/3", "2/3", 0.092], ["Ca", "2a", 0, 0, 0], ["Fe", "4f", "1/3", "2/3", 0.6584], ["O", "6h", 0.5237, 0.0474, 0.25], ["O", "12k", 0.1821, 0.3642, 0.5918]], "relaxed_in": "r²SCAN+U (U = 2.5 eV on Fe)", "starting_structure": "a guess, made by putting other elements into another crystal's structure, and relaxing or resizing it with learned potentials"}, "ground_state": {"method": "r²SCAN+U", "program": "dft", "energy_above_hull_meV_per_atom": 0, "band_gap_eV": 1.64, "magnetic_order": "antiferromagnetic"}, "run_times": {"this_property": ["HSE06 single point with band energies (30 atoms, 32 k-points, bands at 2 k-points, spin-polarised): 2.5 min on 16 vCPUs (AMD EPYC)."]}}